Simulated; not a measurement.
{"layers_of": "AlF", "formula": "AlF", "series": "Only the coverage changes.", "face": "D0₂₃-ZrAl₃(110)", "about": "Part of a network of reactions for the thermal atomic layer deposition of ZrAl3 on itself. The slab was cut from the crystal at rev-vdW-DF2's lattice (a = 4.007, c = 17.296 Å), and is 8.6 Å thick, with its lowest 57% of atoms held and Al outermost. In rev-vdW-DF2 it had the lowest surface energy of 26 endings of 5 low-index faces that aren't polar, each in its smallest cell, at chemical potentials midway between those of the film's equilibria with its two neighbouring solids. In rev-vdW-DF2's tests of this slab with Cl, CO and an adatom, a finer k-mesh than the energies' moved an energy of adsorption by up to 0.03 eV (1.9%), a wider cell (where the site was the same) by 0.01 eV (0.7%), and more held layers by 0.05 eV (3.6%), where the percentages are of those energies' mean size. The film is taken to be this form of the crystal, though it may grow in another, or be amorphous.", "method": "Plane-wave PAW DFT in our DFT code. rev-vdW-DF2 made the structures and vibrations, from starts that learned potentials proposed, and r²SCAN+rVV10, optB88-vdW and RPBE are single points on those structures. optB88-vdW is close kin to rev-vdW-DF2, so their agreement shows little. RPBE has no dispersion, so it binds large fragments too weakly, to the slab and to each other. A star marks what is adsorbed. Energies are electronic, with no zero-point energy unless they say so. PET-MAD ran with D3 dispersion. The slab is Al66Zr18, with its lowest 48 atoms held, in a cell of 1.47 nm² by 25 Å, with a dipole correction. Its k-mesh is 2×2 shifted for structures and 3×3 shifted for energies, which are extrapolated from a Gaussian smearing of 0.2 eV. Each energy had a search for lower electronic states. rev-vdW-DF2's also tested for a magnet, and the other methods have spin only where it found one. Each layer is the lowest that was found with every copy whole and touching the slab, and with no atom of the slab over about 1.8 Å from its site. It has to repeat with the cell, so an order that doesn't fit is missed. Copies may not come within bonding distance, of about 1.25 single bonds, except by metal, Si or B atoms, or as bare P. Nothing here tests a layer against breaking up, or against a compound of the film.", "known_errors": ["Against 9 binding energies of H, O and small molecules on Ru, Rh and Ir, derived from measurements, the mean absolute error was 0.33 eV (29% of the mean size) in rev-vdW-DF2, 0.49 (43%) in r²SCAN+rVV10, 0.33 (29%) in optB88-vdW and 0.29 (25%) in RPBE. In rev-vdW-DF2, all of them were too strong. RPBE's error is mostly that of NH₃ and two alkanes, which it binds too weakly or not at all. In rev-vdW-DF2, 7 differences between them of over 0.2 eV (0.61 on average) were 25% off, and 100% had the right sign. So rev-vdW-DF2 missed our pass mark (0.2 eV and 25%, with differences under 50% off and 85% right in sign). Trends between faces are barely tested. No measured case had a halogen, a precursor or a large ligand, or was on Mo or a compound.", "Against the 7 densest layers seen in vacuum on Ru and Rh, the mean absolute error was 0.10 of a layer (17% of the mean size) in rev-vdW-DF2, 0.14 (23%) in r²SCAN+rVV10, 0.10 (17%) in optB88-vdW and 0.08 (14%) in RPBE. Ours end where one more molecule binds by under 30 kT, partly at assumed temperatures, and Cl's and Br's were 56% and 31% too dense in rev-vdW-DF2, though slow sticking may limit the measured ones. Against 2 measured falls of binding with coverage on Ru, the mean absolute error was 0.18 eV (41% of the mean size) in rev-vdW-DF2, 0.15 (34%) in r²SCAN+rVV10, 0.18 (40%) in optB88-vdW and 0.07 (16%) in RPBE. So rev-vdW-DF2 met our pass mark (20% in the layers, and 0.2 eV and 50% in the falls). No measured case was of a large ligand, or on Mo or a compound.", "For 42 random fragments and faces, a search twice as long from another seed differed by 0.010 eV a copy on average over 216 counts (4% of their mean change with coverage), and 0.24 at worst, where no atom of the slab had moved by over 0.8 Å. Where one had, it was 0.037 eV a copy on average over 69 counts (11% of their mean change with coverage), and 0.23 at worst.", "In 54 random cases with no spin in the narrower cells, VASP's r²SCAN+rVV10 gave the changes in a copy's mean energy with coverage within 0.011 eV of this program's on average (2.4% of their mean size), and 0.05 eV at worst."], "search": "At each count the learned potential PET-MAD began 80 to 112 relaxations, of ordered and random arrangements and of changes to the lowest. Another learned potential also ranked the lowest, with short anneals. DFT relaxed up to 5 of each count, and a lower one may exist.", "reaction": "AlF(g) → AlF*", "how_to_read": "A further copy's energy is the mean for those added since the row before. Structures have z from the clean slab's highest atom. Only the last listed copy vibrates, with everything else still, and it needn't be a typical one.", "clean_face_in_rev-vdW-DF2": {"sides_Å": [[12.13, 0.0], [-0.21, 12.12]], "repeats_of_its_smallest_cell": 3, "work_function_eV": 4.21, "highest_atoms_Å": "Zr 9.42 6.63 -1.50; Zr 5.44 2.59 -1.50; Zr 1.26 10.68 -1.50; Zr 10.65 1.44 -1.50; Zr 6.47 9.53 -1.50; Zr 2.50 5.49 -1.50; Al 0.51 3.47 -1.13; Al 8.45 11.56 -1.13; Al 4.48 7.51 -1.12; Al 7.44 4.61 -1.13; Al 3.46 0.57 -1.13; Al 11.41 8.65 -1.13; Al 4.97 5.06 0.00; Al 1.00 1.02 0.00; Al 8.94 9.10 0.00; Al 6.94 7.06 0.00; Al 2.97 3.02 0.00; Al 10.91 11.10 0.00; Al 12.02 6.06 -0.31; Al 8.05 2.02 -0.31; Al 3.87 10.10 -0.31; Al 10.03 4.04 -0.31; Al 5.85 12.12 -0.31; Al 1.88 8.08 -0.31"}, "layers": [{"copies": 1, "per_nm²": 0.7, "each_further_copy_eV": {"rev-vdW-DF2": -1.64, "r²SCAN+rVV10": -2.05, "optB88-vdW": -1.54, "RPBE": -1.47, "range": "0.58 eV, 35% of their mean size (0.51 eV without RPBE)", "signs": "agree"}, "in_rev-vdW-DF2": {"copies_by_their_bonds": {"Al to 4 Al and 1 Zr": 1}, "bonds_to_the_slab_Å": {"Al–Al": "2.95 to 2.98", "Al–Zr": "2.65"}, "mean_bader_charge_e": -0.21, "work_function_eV": 4.53, "largest_move_of_a_slab_atom_Å": 0.09, "the_last_copy's_wavenumbers_cm-1": "35 76 119 146 202 802", "structure_Å": "Al 9.55 6.52 1.17; F 9.67 6.40 2.83"}}, {"copies": 3, "per_nm²": 2.0, "each_further_copy_eV": {"rev-vdW-DF2": -1.9, "r²SCAN+rVV10": -2.4, "optB88-vdW": -1.82, "RPBE": -1.67, "range": "0.73 eV, 37% of their mean size (0.58 eV without RPBE)", "signs": "agree"}, "mean_of_all_copies_eV": {"rev-vdW-DF2": -1.82, "r²SCAN+rVV10": -2.28, "optB88-vdW": -1.72, "RPBE": -1.61}, "in_rev-vdW-DF2": {"copies_by_their_bonds": {"Al to 2 Al and 1 Zr": 2, "Al to 5 Al": 1}, "bonds_to_the_slab_Å": {"Al–Al": "2.72 to 3.05", "Al–Zr": "2.81 to 2.84"}, "to_the_nearest_other_copy_Å": "1.85 to 2.65", "contacts_of_bonding_length_between_copies": {"Al–Al": 2, "Al–F": 1}, "mean_bader_charge_e": -0.14, "work_function_eV": 4.86, "largest_move_of_a_slab_atom_Å": 0.37, "the_last_copy_is_bonded": "Al to 2 Al and 1 Zr", "the_last_copy's_wavenumbers_cm-1": "59 129 166 183 327 770", "structure_Å": "Al 11.30 8.45 1.22; F 10.31 7.30 2.34; Al 13.27 10.21 1.30; F 13.94 10.79 2.73; Al 9.23 6.16 1.36; F 8.79 5.07 2.54"}}, {"copies": 6, "per_nm²": 4.1, "each_further_copy_eV": {"rev-vdW-DF2": -1.79, "r²SCAN+rVV10": -2.26, "optB88-vdW": -1.72, "RPBE": -1.36, "range": "0.90 eV, 50% of their mean size (0.54 eV without RPBE)", "signs": "agree"}, "mean_of_all_copies_eV": {"rev-vdW-DF2": -1.8, "r²SCAN+rVV10": -2.27, "optB88-vdW": -1.72, "RPBE": -1.48}, "in_rev-vdW-DF2": {"copies_by_their_bonds": {"Al to 3 Al and 1 Zr": 6}, "bonds_to_the_slab_Å": {"Al–Al": "2.64 to 3.03", "Al–Zr": "2.93"}, "to_the_nearest_other_copy_Å": "1.84", "contacts_of_bonding_length_between_copies": {"Al–Al": 6, "Al–F": 6}, "mean_bader_charge_e": -0.19, "work_function_eV": 4.32, "largest_move_of_a_slab_atom_Å": 0.34, "the_last_copy's_wavenumbers_cm-1": "139 167 186 324 369 485", "structure_Å": "Al 8.57 5.55 1.20; F 9.59 6.47 2.45; Al 4.60 1.50 1.20; F 5.62 2.43 2.45; Al 0.42 9.58 1.20; F 1.44 10.51 2.45; Al 6.52 3.47 1.20; F 7.61 4.45 2.31; Al 2.55 -0.58 1.20; F 3.63 0.40 2.31; Al 10.49 7.51 1.19; F 11.58 8.49 2.31"}}, {"copies": 9, "per_nm²": 6.1, "each_further_copy_eV": {"rev-vdW-DF2": -1.94, "r²SCAN+rVV10": -2.4, "optB88-vdW": -1.88, "RPBE": -1.72, "range": "0.68 eV, 34% of their mean size (0.52 eV without RPBE)", "signs": "agree"}, "mean_of_all_copies_eV": {"rev-vdW-DF2": -1.85, "r²SCAN+rVV10": -2.31, "optB88-vdW": -1.77, "RPBE": -1.56}, "in_rev-vdW-DF2": {"copies_by_their_bonds": {"Al to 3 Al and 1 Zr": 4, "Al to 4 Al and 1 Zr": 2, "Al to 5 Al": 1, "Al to 2 Al and 1 Zr": 1, "Al to 1 Al": 1}, "bonds_to_the_slab_Å": {"Al–Al": "2.61 to 3.16", "Al–Zr": "2.86 to 3.23"}, "to_the_nearest_other_copy_Å": "1.80 to 2.65", "contacts_of_bonding_length_between_copies": {"Al–F": 6, "Al–Al": 7}, "work_function_eV": 5.14, "largest_move_of_a_slab_atom_Å": 0.36, "the_last_copy_is_bonded": "Al to 1 Al", "the_last_copy's_wavenumbers_cm-1": "85 117 161 228 287 775", "structure_Å": "Al 0.29 9.35 1.41; F 1.44 10.49 2.48; Al 8.26 11.51 1.38; F 7.00 10.64 2.44; Al 6.11 9.42 1.38; F 5.47 8.43 2.57; Al 2.33 11.49 1.28; F 3.43 12.58 2.30; Al 6.60 3.66 1.21; F 7.80 4.64 2.21; Al 10.24 1.36 1.38; F 10.83 2.10 2.76; Al 4.68 1.56 1.26; F 5.71 2.56 2.45; Al 8.88 5.83 1.27; F 9.63 6.76 2.61; Al 10.08 8.61 2.36; F 9.61 9.23 3.84"}}, {"copies": 12, "per_nm²": 8.2, "each_further_copy_eV": {"rev-vdW-DF2": -2.0, "r²SCAN+rVV10": -2.51, "optB88-vdW": -1.95, "RPBE": -1.57, "range": "0.94 eV, 47% of their mean size (0.56 eV without RPBE)", "signs": "agree"}, "mean_of_all_copies_eV": {"rev-vdW-DF2": -1.88, "r²SCAN+rVV10": -2.36, "optB88-vdW": -1.82, "RPBE": -1.56}, "in_rev-vdW-DF2": {"copies_by_their_bonds": {"Al to 3 Al and 1 Zr": 6, "Al to 2 Al and 1 Zr": 4, "Al to 1 Al": 2}, "bonds_to_the_slab_Å": {"Al–Al": "2.56 to 3.11", "Al–Zr": "2.93 to 3.35"}, "to_the_nearest_other_copy_Å": "1.81 to 1.85", "contacts_of_bonding_length_between_copies": {"Al–Al": 8, "Al–F": 10}, "mean_bader_charge_e": -0.11, "work_function_eV": 4.84, "largest_move_of_a_slab_atom_Å": 0.34, "the_last_copy_is_bonded": "Al to 1 Al", "the_last_copy's_wavenumbers_cm-1": "104 125 200 334 349 792", "structure_Å": "Al 6.46 3.29 1.30; F 5.45 2.55 2.68; Al 10.37 7.32 1.33; F 11.46 8.46 2.30; Al 0.41 9.60 1.31; F 1.46 10.52 2.51; Al 5.30 8.65 1.32; F 6.29 9.65 2.51; Al 1.12 4.29 1.43; F 2.15 5.53 2.53; Al 2.66 -0.53 1.34; F 3.47 0.52 2.59; Al 8.29 5.22 1.37; F 9.42 6.33 2.52; Al 3.63 2.36 2.52; F 3.03 2.85 4.00; Al 3.11 6.45 1.31; F 4.26 7.50 2.33; Al 7.28 10.77 1.34; F 8.39 11.54 2.58; Al 11.36 2.44 1.36; F 10.57 1.41 2.69; Al 10.22 11.72 2.49; F 10.76 11.09 3.94"}}, {"copies": 15, "per_nm²": 10.2, "each_further_copy_eV": {"rev-vdW-DF2": -2.12, "r²SCAN+rVV10": -2.64, "optB88-vdW": -2.11, "RPBE": -1.71, "range": "0.93 eV, 43% of their mean size (0.53 eV without RPBE)", "signs": "agree"}, "mean_of_all_copies_eV": {"rev-vdW-DF2": -1.93, "r²SCAN+rVV10": -2.42, "optB88-vdW": -1.88, "RPBE": -1.59}, "in_rev-vdW-DF2": {"copies_by_their_bonds": {"Al to 3 Al and 1 Zr": 6, "Al to 1 Al": 5, "Al to 2 Al": 4}, "bonds_to_the_slab_Å": {"Al–Al": "2.55 to 3.17", "Al–Zr": "2.84 to 3.07"}, "to_the_nearest_other_copy_Å": "1.81 to 2.76", "contacts_of_bonding_length_between_copies": {"Al–Al": 20, "Al–F": 14}, "work_function_eV": 4.63, "largest_move_of_a_slab_atom_Å": 0.34, "the_last_copy_is_bonded": "Al to 3 Al and 1 Zr", "the_last_copy's_wavenumbers_cm-1": "151 183 196 255 396 437", "structure_Å": "Al 2.03 2.10 2.16; F 2.04 2.07 3.85; Al 7.99 10.88 2.22; F 7.25 12.20 3.38; Al 2.46 11.72 1.19; F 2.03 10.65 2.64; Al 1.60 4.75 1.29; F 2.44 5.76 2.58; Al 6.07 6.03 2.13; F 4.86 6.35 3.48; Al 5.66 8.75 1.31; F 6.59 9.78 2.60; Al 9.77 0.61 1.11; F 10.71 1.56 2.41; Al 9.00 4.32 2.48; F 7.31 5.02 2.98; Al 1.39 8.98 2.35; F -0.07 9.27 3.39; Al 3.60 7.17 2.29; F 2.57 8.17 3.49; Al 11.52 3.14 1.82; F 10.60 3.90 3.30; Al 10.57 9.51 2.23; F 9.26 10.15 3.39; Al 10.05 7.15 1.28; F 9.50 6.09 2.69; Al 7.44 1.55 2.29; F 8.26 2.79 3.33; Al 4.61 1.50 1.26; F 5.73 2.01 2.68"}}, {"copies": 18, "per_nm²": 12.2, "each_further_copy_eV": {"rev-vdW-DF2": -1.36, "r²SCAN+rVV10": -2.04, "optB88-vdW": -1.27, "RPBE": -0.88, "range": "1.16 eV, 84% of their mean size (0.77 eV without RPBE)", "signs": "agree"}, "mean_of_all_copies_eV": {"rev-vdW-DF2": -1.84, "r²SCAN+rVV10": -2.36, "optB88-vdW": -1.77, "RPBE": -1.47}, "in_rev-vdW-DF2": {"copies_by_their_bonds": {"Al to 2 Al": 10, "Al to 4 Al and 1 Zr": 4, "Al to 2 Al and 1 Zr": 3, "Al to 3 Al and 1 Zr": 1}, "bonds_to_the_slab_Å": {"Al–Al": "2.53 to 3.13", "Al–Zr": "2.75 to 3.08"}, "to_the_nearest_other_copy_Å": "1.79 to 2.56", "contacts_of_bonding_length_between_copies": {"Al–Al": 30, "Al–F": 17}, "work_function_eV": 4.73, "largest_move_of_a_slab_atom_Å": 0.4, "the_last_copy_is_bonded": "Al to 4 Al and 1 Zr", "the_last_copy's_wavenumbers_cm-1": "154 214 230 250 292 539", "structure_Å": "Al 1.16 10.21 1.54; F 0.78 11.16 3.06; Al 1.80 2.41 2.57; F 2.77 3.32 3.85; Al 9.46 10.87 2.47; F 10.55 11.62 3.79; Al 4.13 0.92 0.98; F 3.24 1.00 2.55; Al 11.27 4.85 1.95; F 12.54 3.74 2.68; Al 3.72 8.64 1.74; F 2.59 9.66 2.71; Al 0.27 7.69 2.19; F 0.80 7.44 3.78; Al 7.73 0.32 1.74; F 6.93 1.58 2.78; Al 3.81 4.36 2.80; F 4.77 5.61 3.73; Al 7.75 8.53 2.99; F 8.81 9.78 3.82; Al 2.74 6.23 1.08; F 2.42 5.58 2.75; Al 6.26 2.89 1.61; F 5.19 3.23 3.06; Al 8.64 5.07 1.17; F 7.46 4.18 2.24; Al 9.94 7.28 1.61; F 9.06 7.35 3.31; Al 5.99 9.98 1.27; F 6.43 9.85 3.07; Al 5.42 6.81 2.47; F 6.56 7.45 3.83; Al -0.13 0.42 2.83; F 0.90 1.46 3.88; Al 10.11 1.40 1.10; F 10.68 1.81 2.77"}}, {"copies": 19, "per_nm²": 12.9, "each_further_copy_eV": {"rev-vdW-DF2": -1.35, "r²SCAN+rVV10": -1.74, "optB88-vdW": -1.31, "RPBE": -0.86, "range": "0.88 eV, 67% of their mean size (0.43 eV without RPBE)", "signs": "agree"}, "mean_of_all_copies_eV": {"rev-vdW-DF2": -1.81, "r²SCAN+rVV10": -2.32, "optB88-vdW": -1.75, "RPBE": -1.44}, "in_rev-vdW-DF2": {"copies_by_their_bonds": {"Al to 2 Al": 6, "Al to 1 Al": 4, "Al to 4 Al and 1 Zr": 4, "Al to 2 Al and 1 Zr": 3, "Al to 3 Al and 1 Zr": 2}, "bonds_to_the_slab_Å": {"Al–Al": "2.57 to 3.17", "Al–Zr": "2.80 to 3.29"}, "to_the_nearest_other_copy_Å": "1.77 to 1.98", "contacts_of_bonding_length_between_copies": {"Al–F": 18, "Al–Al": 35}, "work_function_eV": 4.76, "largest_move_of_a_slab_atom_Å": 0.51, "the_last_copy_is_bonded": "Al to 2 Al", "the_last_copy's_wavenumbers_cm-1": "164 259 325 358 420 444", "structure_Å": "Al 2.05 11.09 1.69; F 1.08 11.59 3.21; Al 10.04 7.28 1.52; F 9.28 7.63 3.23; Al 0.30 7.19 2.66; F 0.17 7.54 4.29; Al 7.95 8.84 3.03; F 8.87 10.06 3.99; Al 3.69 8.66 1.78; F 2.69 9.72 2.85; Al 0.06 0.77 2.93; F 0.96 1.91 3.99; Al 10.16 1.51 1.16; F 10.75 2.13 2.75; Al 2.83 6.19 1.15; F 1.86 6.26 2.75; Al 6.01 9.89 1.27; F 6.49 10.03 3.07; Al 11.14 4.82 1.94; F 12.56 4.01 2.80; Al 7.84 0.27 1.75; F 6.95 1.50 2.81; Al 3.87 0.96 1.30; F 3.32 1.66 3.01; Al 5.61 7.06 2.49; F 6.80 7.68 3.81; Al 8.57 5.15 1.15; F 7.52 4.14 2.23; Al 1.94 2.91 2.81; F 2.88 4.00 3.98; Al 4.15 4.57 2.81; F 5.03 5.84 3.77; Al 6.31 2.82 1.66; F 5.36 3.33 3.17; Al 11.92 9.33 1.19; F 11.18 9.90 2.86; Al 9.78 11.05 2.68; F 10.72 12.07 3.94"}}, {"copies": 20, "per_nm²": 13.6, "each_further_copy_eV": {"rev-vdW-DF2": -0.99, "r²SCAN+rVV10": -1.56, "optB88-vdW": -0.93, "RPBE": -0.54, "range": "1.02 eV, 101% of their mean size (0.63 eV without RPBE)", "signs": "agree"}, "mean_of_all_copies_eV": {"rev-vdW-DF2": -1.77, "r²SCAN+rVV10": -2.29, "optB88-vdW": -1.71, "RPBE": -1.4}, "in_rev-vdW-DF2": {"copies_by_their_bonds": {"Al to 1 Al": 7, "Al to 2 Al and 1 Zr": 4, "Al to 2 Al": 4, "Al to 3 Al and 1 Zr": 3, "Al to 4 Al and 1 Zr": 2}, "bonds_to_the_slab_Å": {"Al–Al": "2.52 to 3.05", "Al–Zr": "2.83 to 3.16"}, "to_the_nearest_other_copy_Å": "1.79 to 2.68", "contacts_of_bonding_length_between_copies": {"Al–Al": 39, "Al–F": 18}, "work_function_eV": 5.01, "largest_move_of_a_slab_atom_Å": 0.64, "the_last_copy_is_bonded": "Al to 2 Al", "the_last_copy's_wavenumbers_cm-1": "168 198 219 254 299 491", "structure_Å": "Al 6.38 2.99 1.62; F 5.82 3.39 3.36; Al 6.16 9.92 1.22; F 6.88 10.30 2.88; Al 11.21 2.44 1.08; F 11.06 2.06 2.85; Al 4.60 0.77 1.77; F 3.88 1.30 3.50; Al 10.10 11.14 2.86; F 11.08 12.07 4.07; Al 8.26 8.94 2.94; F 9.15 10.09 3.99; Al 8.52 5.49 1.09; F 7.63 4.33 2.12; Al 10.79 4.94 2.33; F 10.65 4.59 3.96; Al 4.57 4.66 3.17; F 5.72 5.92 3.77; Al 2.69 2.63 3.20; F 3.58 3.68 4.37; Al 3.92 8.73 1.85; F 2.87 9.76 2.86; Al 12.03 9.42 1.17; F 11.46 9.86 2.90; Al 5.96 7.23 2.53; F 7.07 7.98 3.85; Al 0.31 0.78 2.94; F 1.37 1.73 4.05; Al 10.27 7.41 1.43; F 9.55 7.71 3.18; Al 2.35 11.17 1.65; F 1.31 11.57 3.12; Al 1.12 4.45 1.28; F 1.41 3.94 3.06; Al 3.10 6.32 1.42; F 3.27 5.89 3.29; Al 0.67 7.05 2.27; F 0.75 7.38 3.91; Al 7.18 12.80 1.94; F 8.63 12.31 2.94"}}], "denser_layers": "With 22 copies DFT's relaxations left no such layer: a copy broke up (5 starts); a copy rose out of contact with the slab (1 start). So the last row is where the search ended, and a real layer may saturate before or after it.", "unevenness": "In rev-vdW-DF2 these counts lie above patches of a thinner and a denser layer: 3 (0.34 eV a cell), 6 (0.77 eV a cell), 9 (0.75 eV a cell), 12 (0.56 eV a cell). Either the copies gather into islands, or the cell or the search missed a lower arrangement.", "whether_the_methods_agree_on_further_copies": {"margin_eV": 0.05, "on_each_member's_sign": {"agree": 9, "disagree": 0}, "on_each_pair's_order": {"agree": 28, "disagree": 3, "too_close_to_tell": 5}}, "run_times": ["a search for a fragment's layers with the learned potential PET-MAD (132 atoms): 5,594 s on 16 vCPUs (AMD EPYC).", "anneals by molecular dynamics, and relaxations with a learned potential, and not DFT, 10 runs (86 to 128 atoms): 86 to 126 s each on one shared H100.", "relaxations with a learned potential, and not DFT, 10 runs (86 to 128 atoms): 1 to 3 s each on one shared H100.", "rev-vdW-DF2 relaxation of a slab in our DFT code, 44 runs (84 to 128 atoms): 34 to 907 s each on 16 vCPUs (AMD EPYC, Intel Xeon).", "rev-vdW-DF2 single point on a slab in our DFT code, with a search for lower electronic states, 11 runs (84 to 124 atoms): 63 to 701 s each on 16 vCPUs (AMD EPYC, Intel Xeon).", "r²SCAN+rVV10 single point on a slab in our DFT code, with a search for lower electronic states, 10 runs (84 to 124 atoms): 99 to 445 s each on 16 vCPUs (AMD EPYC, Intel Xeon).", "optB88-vdW single point on a slab in our DFT code, with a search for lower electronic states, 10 runs (84 to 124 atoms): 35 to 153 s each on 16 vCPUs (AMD EPYC, Intel Xeon).", "RPBE single point on a slab in our DFT code, with a search for lower electronic states, 10 runs (84 to 124 atoms): 18 to 117 s each on 16 vCPUs (AMD EPYC, Intel Xeon).", "rev-vdW-DF2 force constants of an adsorbate by finite differences in our DFT code, 9 runs (86 to 124 atoms): 116 to 426 s each on 16 vCPUs (AMD EPYC, Intel Xeon)."]}